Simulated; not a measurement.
{"formula": "MnScInSe3", "space_group": "Cmcm", "property": "Bader charges", "method": {"name": "r²SCAN+rVV10, with Bader's analysis of the density", "program": "our DFT code", "known_error": "In our tests on over 100 crystals, our DFT code's and VASP's mean charges of an element differed by 0.01 e in the median, and by about 0.3 e at most, in perchlorates, where our DFT code's match a calculation with all the electrons."}, "notes": ["A Bader charge is not an oxidation state: in a salt it's usually smaller, and in an alloy it also counts how the atoms share the space.", "Our own script averages the atoms' charges, and gives any maximum of the density on a bond between two like atoms of a non-metal or metalloid to those atoms.", "The remaining notes are on the crystal's structure and ground state.", "Without a U, the gap in r²SCAN+rVV10 of a compound with moments on an open d shell can be several times too narrow.", "r²SCAN+rVV10 can choose the wrong magnetic order, or give one to a crystal that really has none."], "values": {"mean_charges_e": {"Mn": 1.0, "Sc": 1.78, "In": 0.67, "Se": -1.15}, "mean_basin_volumes_Å3": {"Mn": 13.2, "Sc": 10.8, "In": 27.0, "Se": 31.2}}, "structure": {"cell": {"a": 3.919, "b": 13.971, "c": 10.567}, "sites": [["Mn", "4c", 0, 0.4426, 0.25], ["Sc", "4a", 0, 0, 0], ["In", "4c", 0, 0.738, 0.25], ["Se", "4c", 0, 0.057, 0.25], ["Se", "8f", 0, 0.3678, 0.0399]], "relaxed_in": "r²SCAN+rVV10", "starting_structure": "a calculated one from the Alexandria database"}, "ground_state": {"method": "r²SCAN+rVV10", "program": "our DFT code", "energy_above_hull_meV_per_atom": 64, "magnetic_order": "antiferromagnetic"}, "run_times": {"this_property": ["Our DFT code, r²SCAN+rVV10 single point with Bader charges (24 atoms, 72 k-points, spin-polarised): 53 s on 16 vCPUs (AMD EPYC)."]}}